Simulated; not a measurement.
{"material": "amorphous SiO₂/largely crystalline HfO₂ with an oxide layer of 50% Ba and 50% Dy", "family": "dipole layers between amorphous silica and largely crystalline hafnia", "design": {"dopant": "Dy", "codopant": "Ba", "share": 50}, "added_cations_1e14_per_cm2": {"Ba": 3.63, "Dy": 3.63}, "method": "Learned potentials made this structure. NEP89 quenched the two films, and PET-MAD relaxed them, and then, with every mass set to 25 u, melted the middle of the stack at 5000 K, held it at 3200 K for 4.5 ps, cooled it to 1400 K in 9 ps and then to 100 K, and relaxed it. r²SCAN in our DFT code at 500 eV (PAW, Γ point, dipole correction) then relaxed it for up to 12 steps, towards 0.12 eV/Å. Atoms tagged 0 stayed where the potentials put them, and those tagged 2 moved as one body. The undoped stacks' and crystalline oxides' values were calculated beforehand in our DFT code, with the same PAW files. A threshold shift is the vacuum step of a blank, which is the same stack with a layer of HfO₂, less this stack's. The learned potential is poor for open 4f shells, so it melted Y in place of Dy, and only the DFT relaxation tells the two apart. There Dy is trivalent, with its 4f electrons held in the core, so their levels are left out of the gap.", "check_against_measurements": "This method missed its check: for six elements, differences between mean shifts were 0.32 V off, where 0.25 was allowed and predicting no change gives 0.44. That supports a large change's direction, and not its size. The other quantities are unchecked. No measured shift was compared for Ba. Measured with Dy alone, in other stacks: about −0.25 V from a 1 nm cap, of which an unknown share reached the interface (Van Elshocht et al., Journal of Vacuum Science and Technology B 27, 209, 2009).", "limits": "There is no silicon channel, gate metal or fixed charge, and the layer was put at the interface by hand. The potentials have no explicit long-range electrostatics. PET-MAD's energies favour large dipoles more than r²SCAN's do, so it probably exaggerates differences between layers. The slab's free faces can set its gap. The melt's height is fixed by an assumed volume for each oxide, which the added thickness mostly repeats.", "note": "This is one small glass. Its step scatters from glass to glass by 0.6 to 1.2 V, depending on the layer, so only the mean of many is a prediction. A state's shares are as our DFT code divides it among the atoms, and another division would give other shares.", "caution": "Some of these results are doubtful; see the notes after them.", "zero_of_the_shifts": "The blank only adds HfO₂ to HfO₂, which should shift nothing, yet its vacuum step lies 0.26 ± 0.05 V from that of the stack with no layer, for an unknown cause. So the zero of these shifts is unsure by about that much, and those from the blank were mostly more negative than the measured ones.", "threshold_shift_of_all_cells_V": {"mean": -0.98, "standard_error": 0.08, "cells": 128, "mean_from_the_stack_with_no_layer": -0.715}, "r2SCAN": {"vacuum_step_hafnia_less_silica_eV": -1.372, "slab_gap_eV": 3.932, "highest_filled_state_shares": {"O": 0.92, "Si": 0.03, "Hf": 0.01, "Ba": 0.01, "Dy": 0.03}, "lowest_empty_state_shares": {"O": 0.39, "Si": 0.0, "Hf": 0.61, "Ba": 0.0, "Dy": 0.0}, "threshold_shift_V": -0.129, "largest_force_left_eV_per_angstrom": 0.119, "dopants": {"Ba": {"effective_coordination_number": 5.59, "oxygen_bond_angstrom": 2.724, "share_of_its_oxygens_on_Si": 0.62, "share_of_its_oxygens_on_Hf": 0.43}, "Dy": {"effective_coordination_number": 4.95, "oxygen_bond_angstrom": 2.261, "share_of_its_oxygens_on_Si": 0.44, "share_of_its_oxygens_on_Hf": 0.56}}, "Si_O_Si_bridges": 42, "oxygens_on_one_Si": 12, "O_O_bonds": 0}, "structure_from_the_learned_potentials": {"cell_angstrom": [10.5, 10.5, 29.0], "elements": "O Si O O O O Si O O O Si O O O Si O O Si O Si O Si O O O Si O Si Si O Si Si O O O O Si O O O O O Si O O O O O Si Si Si Si O O O O O O O O Si O O Si Si Si O O Si O Si O O Hf O Hf Hf Hf Hf O Hf O Hf Hf O O Hf O Hf O Hf O Hf O O Hf O O O Hf O Hf O O O O O O O O O O Hf O O O O O O O O O O O Hf Hf Hf O Hf O O Hf O O O O Hf O Hf O Hf O O O O Ba Dy O O O Ba Ba Dy Dy O O O O Ba O Dy O", "tags": "010100001001101001000101011101000010001111011110110101011011111010010011112211221221121212112222111112212221122121222111122212211112121112222121111111111111111111", "positions_angstrom": [[2.121, 7.28, 5.023], [6.317, 8.522, 9.726], [10.264, 1.556, 7.758], [0.416, 4.004, 13.125], [2.691, 8.242, 7.512], [8.355, 8.876, 6.577], [4.831, 10.38, 5.906], [0.05, 10.174, 5.797], [3.0, 4.52, 13.87], [6.27, 8.581, 8.145], [0.687, 0.964, 6.534], [10.412, 6.1, 11.503], [7.995, 3.04, 11.38], [10.127, 7.461, 5.394], [6.869, 7.808, 16.609], [0.096, 8.623, 7.81], [5.405, 4.219, 6.172], [6.274, 5.388, 9.733], [1.073, 3.748, 7.362], [0.381, 2.865, 8.517], [3.674, 9.359, 5.328], [8.185, 3.052, 9.777], [3.021, 3.514, 5.5], [7.634, 9.366, 10.203], [0.8, 4.905, 5.039], [5.26, 9.957, 12.0], [7.757, 9.163, 16.667], [1.985, 3.402, 13.325], [0.868, 6.426, 5.606], [6.051, 4.859, 11.316], [1.425, 3.586, 5.787], [3.498, 0.993, 8.129], [4.831, 1.484, 5.432], [4.603, 10.494, 7.499], [5.043, 9.171, 10.499], [6.742, 6.724, 6.415], [9.913, 8.779, 6.347], [4.023, 2.496, 7.731], [1.466, 2.635, 9.653], [2.186, 7.459, 12.146], [2.526, 2.634, 11.972], [7.267, 4.239, 9.159], [6.857, 8.356, 6.659], [1.4, 7.237, 9.648], [5.827, 7.732, 17.951], [9.628, 3.52, 9.273], [8.357, 5.065, 12.791], [1.055, 6.288, 7.225], [0.953, 7.363, 11.203], [7.14, 4.033, 12.336], [1.317, 7.613, 8.115], [7.749, 0.414, 10.746], [0.813, 2.128, 5.384], [7.849, 1.474, 9.496], [2.126, 0.716, 7.277], [1.221, 0.489, 11.203], [0.299, 10.084, 13.527], [6.137, 9.443, 5.663], [6.418, 0.635, 11.665], [6.67, 6.948, 10.12], [0.051, 10.172, 11.958], [6.446, 3.311, 13.57], [10.43, 8.674, 11.306], [5.452, 5.758, 6.786], [2.194, 1.669, 10.706], [3.242, 7.932, 5.994], [4.287, 6.706, 6.179], [3.35, 0.973, 9.757], [4.372, 2.923, 6.188], [5.309, 5.519, 8.392], [10.021, 5.375, 12.918], [9.093, 0.365, 11.656], [4.329, 0.032, 15.875], [8.109, 5.766, 18.649], [2.663, 3.326, 21.956], [4.413, 4.74, 22.442], [4.41, 5.849, 18.662], [9.609, 2.928, 19.732], [4.413, 9.987, 22.456], [6.167, 5.852, 22.162], [6.101, 8.804, 19.774], [9.662, 3.322, 21.96], [0.913, 4.737, 22.442], [2.849, 8.593, 19.87], [5.852, 7.748, 15.383], [2.662, 0.6, 22.16], [9.488, 8.541, 19.857], [4.412, 8.613, 23.927], [0.935, 0.448, 18.238], [7.909, 3.364, 23.915], [4.279, 0.96, 17.705], [9.689, 9.713, 18.271], [9.664, 2.071, 23.544], [2.662, 8.574, 21.972], [4.409, 3.368, 23.913], [0.914, 9.986, 22.456], [7.57, 1.434, 16.131], [7.733, 7.35, 19.819], [2.454, 1.896, 17.985], [0.986, 5.479, 18.421], [2.951, 9.767, 18.195], [7.915, 4.738, 22.445], [0.912, 6.172, 23.973], [7.899, 9.812, 20.294], [4.413, 0.929, 23.972], [6.16, 3.328, 21.958], [6.16, 8.575, 21.972], [0.928, 4.435, 20.22], [7.992, 4.438, 20.354], [0.914, 0.928, 23.974], [0.916, 3.366, 23.913], [2.499, 8.411, 15.036], [2.663, 7.319, 23.551], [6.024, 10.442, 18.362], [7.918, 6.172, 23.976], [9.663, 0.595, 22.164], [6.165, 0.6, 22.162], [4.042, 5.964, 16.683], [10.036, 6.901, 18.763], [4.744, 2.544, 16.467], [0.946, 9.448, 20.185], [9.664, 5.85, 22.158], [9.661, 8.571, 21.971], [4.413, 6.173, 23.971], [6.171, 3.296, 19.876], [7.912, 9.985, 22.458], [6.163, 2.076, 23.543], [4.079, 0.168, 12.834], [2.656, 2.99, 19.823], [0.897, 1.862, 19.989], [0.996, 0.15, 16.322], [2.664, 2.076, 23.541], [4.413, 9.831, 20.401], [2.662, 5.852, 22.157], [2.856, 4.434, 18.429], [7.898, 6.55, 16.808], [7.967, 0.445, 17.79], [7.913, 0.926, 23.977], [9.664, 7.318, 23.551], [0.913, 8.613, 23.927], [6.165, 7.321, 23.553], [4.41, 4.512, 20.366], [7.908, 8.612, 23.929], [4.557, 2.107, 19.491], [1.879, 2.348, 14.57], [9.898, 2.944, 15.727], [2.321, 0.008, 14.439], [9.577, 4.357, 18.291], [4.528, 7.352, 20.017], [7.693, 2.042, 19.359], [10.488, 8.108, 15.909], [4.15, 6.8, 13.313], [3.064, 4.065, 16.109], [5.818, 1.586, 14.847], [9.785, 1.704, 18.009], [10.014, 6.436, 14.095], [6.222, 4.824, 18.501], [5.956, 8.796, 12.849], [8.168, 7.865, 12.674], [2.367, 7.036, 18.633], [3.953, 8.302, 16.474], [1.054, 4.92, 16.55]]}, "structure_after_r2SCAN": {"cell_angstrom": [10.5, 10.5, 29.0], "elements": "O Si O O O O Si O O O Si O O O Si O O Si O Si O Si O O O Si O Si Si O Si Si O O O O Si O O O O O Si O O O O O Si Si Si Si O O O O O O O O Si O O Si Si Si O O Si O Si O O Hf O Hf Hf Hf Hf O Hf O Hf Hf O O Hf O Hf O Hf O Hf O O Hf O O O Hf O Hf O O O O O O O O O O Hf O O O O O O O O O O O Hf Hf Hf O Hf O O Hf O O O O Hf O Hf O Hf O O O O Ba Dy O O O Ba Ba Dy Dy O O O O Ba O Dy O", "tags": "010100001001101001000101011101000010001111011110110101011011111010010011112211221221121212112222111112212221122121222111122212211112121112222121111111111111111111", "positions_angstrom": [[2.121, 7.28, 5.023], [6.457, 8.503, 9.721], [10.264, 1.556, 7.758], [0.449, 3.922, 13.012], [2.691, 8.242, 7.512], [8.355, 8.876, 6.577], [4.831, 10.38, 5.906], [0.05, 10.174, 5.797], [3.048, 4.484, 13.686], [6.27, 8.581, 8.145], [0.687, 0.964, 6.534], [10.508, 5.993, 11.38], [8.018, 3.057, 11.373], [10.127, 7.461, 5.394], [7.487, 7.418, 16.365], [0.096, 8.623, 7.81], [5.405, 4.219, 6.172], [6.326, 5.376, 9.684], [1.073, 3.748, 7.362], [0.381, 2.865, 8.517], [3.674, 9.359, 5.328], [8.21, 3.04, 9.776], [3.021, 3.514, 5.5], [7.778, 9.349, 10.159], [0.8, 4.905, 5.039], [5.403, 9.922, 12.02], [8.313, 8.823, 16.234], [2.026, 3.337, 13.222], [0.868, 6.426, 5.606], [6.065, 4.846, 11.254], [1.425, 3.586, 5.787], [3.498, 0.993, 8.129], [4.831, 1.484, 5.432], [4.603, 10.494, 7.499], [5.207, 9.178, 10.524], [6.742, 6.724, 6.415], [9.913, 8.779, 6.347], [4.023, 2.496, 7.731], [1.453, 2.503, 9.626], [2.167, 7.503, 12.119], [2.591, 2.607, 11.872], [7.276, 4.192, 9.112], [6.857, 8.356, 6.659], [1.461, 7.235, 9.632], [6.43, 7.453, 17.654], [9.655, 3.534, 9.294], [8.399, 5.114, 12.716], [1.055, 6.288, 7.225], [0.948, 7.328, 11.164], [7.177, 4.09, 12.297], [1.317, 7.613, 8.115], [7.919, 0.364, 10.75], [0.813, 2.128, 5.384], [7.899, 1.451, 9.522], [2.126, 0.716, 7.277], [1.404, 0.344, 11.242], [0.432, 9.91, 13.499], [6.137, 9.443, 5.663], [6.678, 0.516, 11.814], [6.745, 6.919, 10.063], [0.169, 10.067, 11.934], [6.472, 3.369, 13.517], [10.4, 8.606, 11.264], [5.452, 5.758, 6.786], [2.249, 1.59, 10.674], [3.242, 7.932, 5.994], [4.287, 6.706, 6.179], [3.424, 0.934, 9.746], [4.372, 2.923, 6.188], [5.309, 5.519, 8.392], [10.067, 5.322, 12.789], [9.286, 0.398, 11.62], [4.892, -0.211, 15.6], [8.598, 5.473, 18.491], [3.17, 2.996, 21.71], [4.92, 4.41, 22.196], [4.853, 5.547, 18.409], [10.047, 2.594, 19.495], [4.92, 9.658, 22.209], [6.674, 5.522, 21.916], [6.613, 8.526, 19.502], [10.168, 2.992, 21.714], [1.42, 4.408, 22.196], [3.38, 8.296, 19.587], [6.542, 7.258, 15.082], [3.169, 0.27, 21.913], [9.974, 8.257, 19.628], [4.918, 8.284, 23.681], [1.319, 0.149, 18.043], [8.416, 3.035, 23.669], [4.75, 0.634, 17.448], [10.098, 9.384, 18.013], [10.17, 1.742, 23.298], [3.169, 8.244, 21.726], [4.916, 3.038, 23.667], [1.421, 9.656, 22.209], [7.919, 1.166, 15.804], [8.223, 7.071, 19.607], [2.937, 1.443, 17.888], [1.457, 5.165, 18.273], [3.638, 9.299, 17.857], [8.422, 4.408, 22.199], [1.419, 5.842, 23.727], [8.39, 9.516, 20.081], [4.92, 0.599, 23.726], [6.667, 2.998, 21.712], [6.667, 8.246, 21.726], [1.449, 4.091, 20.021], [8.483, 4.108, 20.122], [1.42, 0.598, 23.728], [1.422, 3.037, 23.667], [3.042, 8.234, 14.718], [3.17, 6.989, 23.305], [6.565, 10.132, 18.062], [8.425, 5.842, 23.73], [10.17, 0.265, 21.918], [6.672, 0.27, 21.916], [4.447, 5.78, 16.465], [10.524, 6.577, 18.641], [5.01, 2.29, 16.195], [1.46, 9.176, 19.874], [10.171, 5.52, 21.912], [10.168, 8.242, 21.725], [4.92, 5.843, 23.725], [6.645, 2.996, 19.622], [8.418, 9.656, 22.211], [6.67, 1.746, 23.297], [4.286, 0.299, 12.765], [3.138, 2.657, 19.584], [1.306, 1.56, 19.763], [1.554, -0.263, 16.179], [3.171, 1.747, 23.295], [4.935, 9.542, 20.155], [3.168, 5.522, 21.911], [3.309, 4.064, 18.138], [8.519, 6.184, 16.624], [8.431, 0.147, 17.401], [8.42, 0.597, 23.731], [10.171, 6.988, 23.305], [1.42, 8.284, 23.681], [6.672, 6.991, 23.307], [4.874, 4.195, 20.108], [8.415, 8.282, 23.683], [5.078, 1.807, 19.209], [1.979, 2.268, 14.452], [10.038, 3.053, 15.574], [2.542, -0.181, 14.241], [10.064, 4.048, 18.092], [5.069, 7.068, 19.71], [8.153, 1.753, 19.041], [11.218, 7.656, 15.802], [4.262, 6.612, 12.818], [3.447, 3.911, 15.82], [6.09, 1.415, 14.542], [10.238, 1.405, 17.695], [10.184, 6.336, 13.995], [6.705, 4.546, 18.27], [5.916, 8.731, 12.94], [8.3, 8.135, 13.29], [2.824, 6.635, 18.596], [4.646, 8.101, 16.016], [1.474, 4.827, 16.347]]}, "notes_on_the_results": {"known_limit": "Where our DFT code holds a lanthanide's 4f shell in the core, it uses pslibrary's PAW files with an added f projector. That projector was set by agreement with VASP, so a repeat in VASP isn't wholly independent. "}, "run_times": ["melt and quench of 2 cells with the learned potential PET-MAD, 64 runs (162 atoms): 2,044 to 5,319 s each on 4 vCPUs (AMD EPYC, Intel Xeon).", "r²SCAN relaxation in our DFT code, 128 runs (162 atoms): 120 to 1,355 s each on 16 vCPUs (AMD EPYC, Intel Xeon).", "HSE06 single point in our DFT code, 4 runs (162 atoms): 487 to 841 s each on 16 vCPUs (AMD EPYC)."]}